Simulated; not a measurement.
{"material": "Mo(110) on C-ended WC(0001) (tungsten carbide structure)", "family": "metal films on conducting carbides and nitrides", "design": {"metal": "Mo(110)", "substrate": "WC(0001):C"}, "interface": "Mo(110) on C-ended WC(0001) (tungsten carbide structure)", "metal_structure": "bcc", "model": "A clean film on a clean face, at 0 K. It is strained to a common cell with at least six of its atoms to a layer, and never to a smaller one or a multiple of that, even where the two lattices match, so it usually meets the face at many different sites. The work of adhesion is the work to part them, or twice the metal's surface energy if that is less. The contact angle follows from it by the Young–Dupré equation.", "method": "r²SCAN+rVV10 with PAW at 450 eV, in the DFT code. The learned potential PET-MAD searched for the face's reconstruction and the film's placing, and DFT relaxed the lowest that it found, with the ceramic's lower half held and the film's outer layers rigid. There is no dipole correction. Each material's crystal and surface energy, and an insulator's band edges, were calculated once beforehand, and aren't among this design's timed runs.", "check_against_measurements": {"summary": "The work of adhesion was compared with published wetting, mostly read at second hand (Samsonov 1980, Xiao 1996, Nicholas 1998, Frage 2002, and others). Nearly all is of liquid drops, whose works were divided by 0.78, the median ratio of the liquids' measured tensions to the calculated surface energies. Only six pairs on these crystals were scored, too few for a verdict. Changes between Ag, Cu, Co and Ni on TiN were 0.89 J/m² off, against 1.68 for predicting none. The one change of substrate was 2.7 J/m² off, against a single doubtful angle for Co on ZrN, so the least change is supported only for a change of metal. On TiN and TiC, Ag, Cu, Co and Sn came out 0.5 to 1.2 J/m² too high. Pairs that reacted in the laboratory or were disputed were left out, though some are allowed here, such as Co on TiC. The angle was not scored, and the height is unchecked. Those six are all on the rock salt structure. Two that were found later, Cu on Mo₂C and Ag on Ti₂SnC, were missed by 0.1 and 0.2 J/m². The second was calculated to wet fully, so its value is just twice silver's surface energy. The other structures are unchecked, as are films of Sb, Bi and compounds.", "properties": {"work of adhesion": {"bar": "missed, with an error in a change of 1.30 J/m² where at most 0.45 was allowed, on 4 independent changes where 8 were needed", "least_change_taken_as_resolved": "1.5 J/m²"}}}, "work_of_adhesion_J_per_m2": 6.74, "work_to_part_J_per_m2": 8.35, "work_to_part_before_sides_relax_J_per_m2": 10.49, "work_to_part_by_PET_MAD_J_per_m2": 8.19, "contact_angle_degrees": 0, "metal_surface_energy_J_per_m2": 3.37, "ceramic_surface_energy_mean_of_both_faces_J_per_m2": 5.39, "first_layer_above_highest_ceramic_atom_angstrom": 1.43, "first_layer_to_nearest_ceramic_atom": {"Mo–W": {"least_angstrom": 2.83, "mean_angstrom": 2.94}, "Mo–C": {"least_angstrom": 2.0, "mean_angstrom": 2.11}}, "area_angstrom2": 95.1, "film_principal_strains": [0.0007, -0.0283], "angle_as_laid_between_film_shortest_in_plane_bond_and_face_shortest_repeat_degrees": 0.0, "k_mesh": [4, 2, 1], "structure_relaxed_by_PET_MAD": {"cell_angstrom": [[-1.453, 7.552, 0.0], [-11.627, -5.035, 0.0], [0.0, 0.0, 26.33]], "elements": ["W", "W", "W", "W", "W", "W", "W", "W", "W", "W", "W", "W", "W", "C", "C", "C", "C", "C", "C", "C", "C", "C", "C", "C", "C", "C", "W", "W", "W", "W", "W", "W", "W", "W", "W", "W", "W", "W", "W", "C", "C", "C", "C", "C", "C", "C", "C", "C", "C", "C", "C", "C", "W", "W", "W", "W", "W", "W", "W", "W", "W", "W", "W", "W", "W", "C", "C", "C", "C", "C", "C", "C", "C", "C", "C", "C", "C", "C", "Mo", "Mo", "Mo", "Mo", "Mo", "Mo", "Mo", "Mo", "Mo", "Mo", "Mo", "Mo", "Mo", "Mo", "Mo", "Mo", "Mo", "Mo", "Mo", "Mo", "Mo", "Mo", "Mo", "Mo", "Mo", "Mo", "Mo", "Mo", "Mo", "Mo", "Mo", "Mo", "Mo", "Mo", "Mo", "Mo", "Mo", "Mo", "Mo", "Mo", "Mo", "Mo", "Mo", "Mo", "Mo", "Mo", "Mo", "Mo", "Mo", "Mo", "Mo", "Mo", "Mo", "Mo", "Mo", "Mo"], "positions_angstrom": [[-10.174, -2.518, 5.5], [-11.627, -0.0, 5.5], [-7.267, -2.518, 5.5], [-8.72, -0.0, 5.5], [-10.174, 2.517, 5.5], [-5.814, -0.0, 5.5], [-7.267, 2.517, 5.5], [-2.907, -0.0, 5.5], [-4.36, 2.517, 5.5], [-5.814, 5.034, 5.5], [-1.454, 7.551, 5.5], [-1.454, 2.517, 5.5], [-2.907, 5.034, 5.5], [-10.174, -0.839, 6.859], [-11.627, 1.678, 6.859], [-7.267, -0.839, 6.859], [-8.72, 1.678, 6.859], [-8.72, -3.357, 6.859], [-5.814, 1.678, 6.859], [-7.267, 4.195, 6.859], [-2.907, 1.678, 6.859], [-4.36, 4.195, 6.859], [-4.36, -0.839, 6.859], [-11.627, -3.357, 6.859], [-1.454, 4.195, 6.859], [-2.907, 6.712, 6.859], [-10.173, -2.517, 8.296], [-11.627, -0.0, 8.296], [-7.267, -2.517, 8.296], [-8.72, 0.0, 8.296], [-10.173, 2.517, 8.296], [-5.813, -0.0, 8.296], [-7.267, 2.517, 8.296], [-2.907, -0.0, 8.296], [-4.36, 2.517, 8.296], [-5.813, 5.034, 8.296], [0.0, 0.0, 8.296], [-1.453, 2.517, 8.296], [-2.907, 5.034, 8.296], [-10.183, -0.848, 9.711], [-11.638, 1.682, 9.73], [-7.252, -0.859, 9.69], [-8.709, 1.663, 9.693], [-8.726, -3.363, 9.708], [-5.808, 1.671, 9.701], [-7.258, 4.18, 9.697], [-2.906, 1.702, 9.727], [-4.359, 4.213, 9.715], [-4.356, -0.834, 9.707], [-11.64, -3.35, 9.756], [-1.467, 4.208, 9.749], [-2.906, 6.737, 9.746], [-10.16, -2.524, 11.2], [-11.619, 0.018, 11.202], [-7.245, -2.561, 11.13], [-8.678, -0.038, 11.117], [-10.127, 2.494, 11.146], [-5.815, -0.023, 11.136], [-7.254, 2.479, 11.136], [-2.943, 0.042, 11.16], [-4.395, 2.54, 11.143], [-5.834, 5.033, 11.139], [-0.001, 0.038, 11.248], [-1.481, 2.574, 11.212], [-2.944, 5.089, 11.182], [-10.042, -0.794, 12.414], [-11.476, 1.735, 12.462], [-7.206, -0.947, 12.514], [-8.619, 1.566, 12.501], [-8.611, -3.391, 12.46], [-5.833, 1.624, 12.526], [-7.251, 4.11, 12.526], [-3.012, 1.749, 12.541], [-4.438, 4.223, 12.532], [-4.408, -0.856, 12.526], [-11.625, -3.246, 12.612], [-1.526, 4.319, 12.628], [-3.008, 6.817, 12.596], [-7.302, 7.472, 13.976], [-5.906, 5.011, 13.978], [-5.983, 10.106, 13.983], [-10.051, 7.204, 13.987], [-8.66, 4.816, 13.975], [-8.706, 9.933, 13.977], [-12.622, 6.266, 13.998], [-11.284, 4.085, 14.138], [-9.931, 1.899, 14.102], [-15.054, 5.373, 14.124], [-13.759, 3.147, 14.219], [-12.433, 0.993, 14.054], [-4.613, 7.662, 14.0], [-14.882, 0.194, 14.045], [-6.761, 8.817, 16.323], [-5.405, 6.434, 16.326], [-4.049, 4.056, 16.342], [-9.359, 8.36, 16.319], [-8.011, 6.012, 16.315], [-6.654, 3.645, 16.321], [-11.966, 7.761, 16.3], [-10.619, 5.462, 16.278], [-9.247, 3.144, 16.32], [-14.527, 7.106, 16.385], [-13.193, 4.82, 16.422], [-11.839, 2.513, 16.403], [-15.796, 4.211, 16.39], [-14.437, 1.86, 16.404], [-7.38, 7.371, 18.607], [-6.03, 5.033, 18.607], [-6.134, 10.248, 18.607], [-9.975, 6.831, 18.607], [-8.626, 4.494, 18.607], [-8.73, 9.708, 18.607], [-12.571, 6.292, 18.607], [-11.221, 3.954, 18.607], [-9.872, 1.617, 18.607], [-15.166, 5.752, 18.607], [-13.816, 3.415, 18.607], [-12.467, 1.078, 18.607], [-4.785, 7.91, 18.607], [-15.062, 0.538, 18.607], [-6.757, 8.809, 20.83], [-5.408, 6.472, 20.83], [-4.058, 4.134, 20.83], [-9.352, 8.27, 20.83], [-8.003, 5.932, 20.83], [-6.653, 3.595, 20.83], [-11.948, 7.73, 20.83], [-10.598, 5.393, 20.83], [-9.249, 3.055, 20.83], [-14.543, 7.191, 20.83], [-13.193, 4.853, 20.83], [-11.844, 2.516, 20.83], [-15.789, 4.314, 20.83], [-14.439, 1.976, 20.83]]}, "structure_relaxed_by_DFT": {"cell_angstrom": [[-1.453, 7.552, 0.0], [-11.627, -5.035, 0.0], [0.0, 0.0, 26.33]], "elements": ["W", "W", "W", "W", "W", "W", "W", "W", "W", "W", "W", "W", "W", "C", "C", "C", "C", "C", "C", "C", "C", "C", "C", "C", "C", "C", "W", "W", "W", "W", "W", "W", "W", "W", "W", "W", "W", "W", "W", "C", "C", "C", "C", "C", "C", "C", "C", "C", "C", "C", "C", "C", "W", "W", "W", "W", "W", "W", "W", "W", "W", "W", "W", "W", "W", "C", "C", "C", "C", "C", "C", "C", "C", "C", "C", "C", "C", "C", "Mo", "Mo", "Mo", "Mo", "Mo", "Mo", "Mo", "Mo", "Mo", "Mo", "Mo", "Mo", "Mo", "Mo", "Mo", "Mo", "Mo", "Mo", "Mo", "Mo", "Mo", "Mo", "Mo", "Mo", "Mo", "Mo", "Mo", "Mo", "Mo", "Mo", "Mo", "Mo", "Mo", "Mo", "Mo", "Mo", "Mo", "Mo", "Mo", "Mo", "Mo", "Mo", "Mo", "Mo", "Mo", "Mo", "Mo", "Mo", "Mo", "Mo", "Mo", "Mo", "Mo", "Mo", "Mo", "Mo"], "positions_angstrom": [[-10.174, -2.518, 5.5], [-11.627, -0.0, 5.5], [-7.267, -2.518, 5.5], [-8.72, -0.0, 5.5], [-10.174, 2.517, 5.5], [-5.814, -0.0, 5.5], [-7.267, 2.517, 5.5], [-2.907, -0.0, 5.5], [-4.36, 2.517, 5.5], [-5.814, 5.034, 5.5], [-1.454, 7.551, 5.5], [-1.454, 2.517, 5.5], [-2.907, 5.034, 5.5], [-10.174, -0.839, 6.859], [-11.627, 1.678, 6.859], [-7.267, -0.839, 6.859], [-8.72, 1.678, 6.859], [-8.72, -3.357, 6.859], [-5.814, 1.678, 6.859], [-7.267, 4.195, 6.859], [-2.907, 1.678, 6.859], [-4.36, 4.195, 6.859], [-4.36, -0.839, 6.859], [-11.627, -3.357, 6.859], [-1.454, 4.195, 6.859], [-2.907, 6.712, 6.859], [-10.173, -2.517, 8.296], [-11.627, 0.0, 8.296], [-7.267, -2.517, 8.296], [-8.72, 0.0, 8.296], [-10.173, 2.517, 8.296], [-5.813, 0.0, 8.296], [-7.267, 2.517, 8.296], [-2.907, 0.0, 8.296], [-4.36, 2.517, 8.296], [-5.813, 5.034, 8.296], [0.0, 0.0, 8.296], [-1.453, 2.517, 8.296], [-2.907, 5.034, 8.296], [-10.18, -0.841, 9.691], [-11.635, 1.682, 9.71], [-7.254, -0.859, 9.68], [-8.712, 1.66, 9.687], [-8.72, -3.366, 9.688], [-5.811, 1.671, 9.691], [-7.258, 4.178, 9.684], [-2.909, 1.697, 9.717], [-4.361, 4.208, 9.706], [-4.358, -0.837, 9.699], [-11.638, -3.352, 9.723], [-1.468, 4.206, 9.722], [-2.913, 6.73, 9.721], [-10.148, -2.514, 11.151], [-11.625, 0.02, 11.167], [-7.234, -2.558, 11.098], [-8.673, -0.036, 11.093], [-10.123, 2.5, 11.122], [-5.818, -0.022, 11.11], [-7.255, 2.48, 11.11], [-2.95, 0.034, 11.138], [-4.4, 2.534, 11.122], [-5.837, 5.032, 11.115], [-0.005, 0.035, 11.194], [-1.479, 2.564, 11.187], [-2.946, 5.081, 11.158], [-10.068, -0.792, 12.374], [-11.506, 1.738, 12.423], [-7.214, -0.949, 12.5], [-8.638, 1.573, 12.475], [-8.62, -3.364, 12.4], [-5.843, 1.618, 12.513], [-7.256, 4.106, 12.513], [-3.02, 1.737, 12.525], [-4.452, 4.216, 12.518], [-4.419, -0.861, 12.516], [-11.561, -3.267, 12.521], [-1.495, 4.3, 12.566], [-3.005, 6.799, 12.555], [-7.32, 7.469, 13.944], [-5.926, 5.017, 13.948], [-6.017, 10.11, 13.956], [-10.084, 7.174, 13.936], [-8.682, 4.801, 13.927], [-8.733, 9.919, 13.939], [-12.644, 6.197, 13.942], [-11.273, 4.033, 14.055], [-9.959, 1.84, 14.071], [-15.103, 5.416, 14.088], [-13.77, 3.182, 14.098], [-12.457, 0.951, 13.994], [-4.63, 7.665, 13.971], [-14.909, 0.206, 14.012], [-6.782, 8.802, 16.256], [-5.42, 6.424, 16.265], [-4.071, 4.053, 16.286], [-9.378, 8.325, 16.253], [-8.033, 5.986, 16.238], [-6.676, 3.625, 16.245], [-11.995, 7.739, 16.243], [-10.639, 5.422, 16.226], [-9.272, 3.103, 16.259], [-14.564, 7.109, 16.311], [-13.23, 4.811, 16.327], [-11.894, 2.501, 16.32], [-15.815, 4.214, 16.313], [-14.467, 1.873, 16.314], [-7.417, 7.364, 18.534], [-6.068, 5.026, 18.534], [-6.171, 10.24, 18.534], [-10.012, 6.824, 18.534], [-8.663, 4.487, 18.534], [-8.767, 9.701, 18.534], [-12.608, 6.285, 18.534], [-11.258, 3.947, 18.534], [-9.908, 1.61, 18.534], [-15.203, 5.745, 18.534], [-13.853, 3.408, 18.534], [-12.504, 1.07, 18.534], [-4.822, 7.903, 18.534], [-15.099, 0.531, 18.534], [-6.794, 8.802, 20.757], [-5.445, 6.464, 20.757], [-4.095, 4.127, 20.757], [-9.389, 8.263, 20.757], [-8.04, 5.925, 20.757], [-6.69, 3.588, 20.757], [-11.985, 7.723, 20.757], [-10.635, 5.386, 20.757], [-9.286, 3.048, 20.757], [-14.58, 7.184, 20.757], [-13.23, 4.846, 20.757], [-11.881, 2.509, 20.757], [-15.826, 4.307, 20.757], [-14.476, 1.969, 20.757]]}, "work_of_adhesion_is_capped": "The calculated work to part is larger than the metal's own work of cohesion, so the work of adhesion is the latter. The work to part is the interface's, and a margin of under about 0.1 J/m² doesn't settle which would break first.", "notes_on_the_results": {"warnings": ["The ceramic's highest atom, from which the height is taken, is one C that stands 0.29 Å higher than the top of the bare face. It needn't have risen alone."]}, "run_times": ["search of a film's placings with PET-MAD (134 atoms): 91 s on 16 vCPUs (AMD EPYC).", "r²SCAN+rVV10 relaxation of a slab, 6 runs (56 to 134 atoms): 23 to 766 s each on 16 vCPUs (AMD EPYC)."]}